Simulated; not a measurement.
{"formula": "Ba2AsS3Cl", "space_group": "Pnma", "property": "electric field gradients and quadrupole couplings", "method": {"name": "r²SCAN+rVV10", "program": "dft", "known_error": "In our tests on 74 crystals, 83 quadrupole couplings of various elements lay typically 10% from the measured ones, and within 25% four times in five, though small ones can be far off."}, "notes": ["The gradients are for atoms at rest. Vzz is the tensor's principal value of largest size. A coupling is the size of eQVzz/h, for the isotope's tabulated quadrupole moment Q (Stone, IAEA, INDC(NDS)-0833, 2021). A site's number counts its element's sites in the structure's order.", "The remaining notes are on the crystal's structure and ground state.", "The gap in r²SCAN+rVV10 is typically 20 to 30% too narrow, by our tests."], "structure": {"cell": {"a": 11.856, "b": 6.783, "c": 9.661}, "sites": [["Ba", "4c", 0.1228, 0.25, 0.1456], ["Ba", "4c", 0.162, 0.25, 0.6903], ["As", "4c", 0.4076, 0.25, 0.9721], ["S", "4c", 0.3906, 0.25, 0.2028], ["S", "8d", 0.2085, 0.5013, 0.4192], ["Cl", "4c", 0.4505, 0.25, 0.6115]], "relaxed_in": "r²SCAN+rVV10", "starting_structure": "a calculated one from the Open Quantum Materials Database"}, "values": {"sites": {"Ba1": {"Vzz_1e21_V_per_m2": 8.54, "asymmetry": 0.4, "isotope": "137Ba", "quadrupole_coupling_size_MHz": 48.7, "highest_NQR_line_MHz": 25.0}, "Ba2": {"Vzz_1e21_V_per_m2": -7.36, "asymmetry": 0.62, "isotope": "137Ba", "quadrupole_coupling_size_MHz": 42.0, "highest_NQR_line_MHz": 22.3}, "As": {"Vzz_1e21_V_per_m2": -20.4, "asymmetry": 0.06, "isotope": "75As", "quadrupole_coupling_size_MHz": 153, "highest_NQR_line_MHz": 76.6}, "S1": {"Vzz_1e21_V_per_m2": 16.0, "asymmetry": 0.13, "isotope": "33S", "quadrupole_coupling_size_MHz": 26.9, "highest_NQR_line_MHz": 13.5}, "S2": {"Vzz_1e21_V_per_m2": 16.3, "asymmetry": 0.12, "isotope": "33S", "quadrupole_coupling_size_MHz": 27.4, "highest_NQR_line_MHz": 13.7}, "Cl": {"Vzz_1e21_V_per_m2": -2.19, "asymmetry": 0.07, "Vzz_axis": "at 32° to its shortest bond (to Ba)", "isotope": "35Cl", "quadrupole_coupling_size_MHz": 4.32, "highest_NQR_line_MHz": 2.16}}}, "ground_state": {"method": "r²SCAN+rVV10", "program": "dft", "energy_above_hull_meV_per_atom": 0, "magnetic_order": "none"}, "notes_on_the_results": {"notes": ["Among the atoms of Cl, Vzz lies along 2 different directions.", "By Löwdin's projections, Cl's p orbital along the axis of Vzz holds 1.85 electrons, and the two across it 1.83 each on average. These counts move charge from anions to cations, so they compare only between sites with like neighbours, and to about 0.03 electron. In our tests an imbalance of under 0.2 electron followed the gradient poorly."]}, "run_times": {"this_property": ["r²SCAN+rVV10 single point with electric field gradients (28 atoms, 48 k-points): 22 s on 16 vCPUs (Intel Xeon).", "r²SCAN+rVV10 single point (28 atoms, 48 k-points): 35 s on 16 vCPUs (Intel Xeon).", "Together these used 15 vCPU-minutes."]}}